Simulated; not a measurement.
{"formula": "Hf2Rh3Zn", "space_group": "P-3m1", "property": "Bader charges", "method": {"name": "r²SCAN, with Bader's analysis of the density", "program": "our DFT code", "known_error": "In our tests on over 100 crystals, our DFT code's and VASP's mean charges of an element differed by 0.01 e in the median, and by about 0.3 e at most, in perchlorates, where our DFT code's match a calculation with all the electrons."}, "notes": ["Sites are numbered by element in the order of the structure's list, and are given only where an element's atoms differ by 0.05 e or more.", "A Bader charge is not an oxidation state: in a salt it's usually smaller, and in an alloy it also counts how the atoms share the space.", "Our own script averages the atoms' charges, and gives any maximum of the density on a bond between two like atoms of a non-metal or metalloid to those atoms.", "Electrons between the atoms, as in an electride, count as an atom's unless the density has a maximum there.", "The values leave out spin–orbit coupling."], "structure": {"cell": {"a": 4.481, "c": 10.972}, "sites": [["Hf", "1a", 0, 0, 0], ["Hf", "1b", 0, 0, 0.5], ["Hf", "2d", "1/3", "2/3", 0.1832], ["Rh", "2c", 0, 0, 0.2498], ["Rh", "2d", "1/3", "2/3", 0.4219], ["Rh", "2d", "1/3", "2/3", 0.9201], ["Zn", "2d", "1/3", "2/3", 0.665]], "relaxed_in": "r²SCAN", "starting_structure": "a calculated one from the Alexandria database"}, "values": {"mean_charges_e": {"Hf": 1.71, "Rh": -1.22, "Zn": 0.23}, "charges_of_unlike_sites_e": {"Rh1": -1.24, "Rh2": -1.04, "Rh3": -1.37}, "mean_basin_volumes_Å3": {"Hf": 12.5, "Rh": 19.3, "Zn": 12.4}}, "ground_state": {"method": "r²SCAN", "program": "our DFT code", "energy_above_hull_meV_per_atom": 33, "magnetic_order": "none"}, "run_times": {"this_property": ["Our DFT code, r²SCAN single point with Bader charges (12 atoms, 605 k-points): 54 s on 4 vCPUs (Intel Xeon)."]}}